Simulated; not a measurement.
{"molecule": "HfCp2(OH)", "what": "How bis(cyclopentadienyl)(hydroxo)hafnium ionises, takes up an electron and breaks into ions, in the gas", "formula": "C10H11HfO", "ligands": {"Cp": "cyclopentadienyl", "OH": "hydroxo"}, "about": "Each species is calculated as one molecule in vacuum, in its lowest form found. Molecules are chosen to fill series, and some have never been made.", "series": ["The ions of Hf(OH)X2, in the gas", "The ions of HfCp2X, in the gas", "The ions of HfCpₙ(OH), in the gas", "The ions of HfCp₃₋ₙ(OH)ₙ, in the gas", "The ions of HfCp2(OH)ₙ, in the gas", "Ions by the loss of X from Hf(OH)X2, in the gas", "Ions by the loss of Cp from HfCp2X, in the gas", "Ions by the loss of Cp from HfCp2(OH)ₙ, in the gas", "Ions by the loss of OH from Hf(OH)X2, in the gas", "Ions by the loss of X from HfCp2X, in the gas", "Ions by the loss of OH from HfCpₙ(OH), in the gas", "Ions by the loss of OH from HfCp₃₋ₙ(OH)ₙ, in the gas"], "method": {"program": "PySCF 2.15.1, with density fitting. Our own code converges most of its orbitals, by direct minimisation, moves the atoms, and does some of its sums in a faster order.", "structures": "Relaxed in ωB97X-D3(BJ) and def2-TZVP (def2-SVP on C and H past 12 atoms), with core potentials beyond Kr, and with diffuse s and p functions for an anion. Differences of its forces gave the harmonic vibrations. Hirshfeld's charges and spins rest on spherical, spin-restricted Hartree–Fock atoms in their ground configurations, with fractional fillings.", "search": "A neutral's shapes, conformers and spins were searched with the learned potential OrbMol-v2, and then with DFT. Each ion was relaxed in its likely spins, first in def2-SVP, from the neutral's structure, from forms that the potential proposed and, with up to 8 atoms, from stretched and bent ones. It's the lowest form that any start reached, even if its bonds changed. Other isomers weren't searched for, and may lie lower.", "energies": "Differences of single points on those structures, with all electrons and scalar relativity (X2C), in x2c-TZVPPall with diffuse s, p and d functions (on H, x2c-TZVPall with a diffuse s). Each electronic state is the lowest found in ωB97X-D3(BJ), and the other methods start from it. Open shells are unrestricted, and so is a singlet where that was found to lower it. The main method is ωB97M-V, whose VV10 term is added after convergence, and B2GP-PLYP is a double hybrid. Each species has the spin that is lowest in ωB97M-V, unless all three other functionals put another lower. PBE0, and r²SCAN more so, tend to spread a hole or an extra electron too widely, which makes such ions too stable. An anion counts only if it holds its electron, in ωB97M-V and at its own structure, since the energy of one that doesn't depends on the basis.", "shared_terms": "Every method's value includes the same spin–orbit shift, from two-component X2C with Boettger's screening, in a split-valence basis, with 30% exact and 70% non-collinear Slater exchange, whose spin part is scaled where a transition metal's spin would otherwise change. In tests that scaling itself lowered a state by up to 0.14 eV (2% of an ionisation energy), and which states had it isn't recorded. The shift can also miss much of a degenerate level's lowering, which matters most in small radicals of heavy metals. Adiabatic values and thresholds are for 0 K, with the same unscaled zero-point energies. Vertical ones have none. An affinity is positive where the anion lies below the neutral.", "neutrals_whose_search_was_refined_in_PBE0-D3(BJ)_in_dft": ["HfCp2(OH)", "Cp", "OH"]}, "checks_against_measurements": ["On 24 measured vertical ionisation energies of transition metals' compounds (d⁰ and d¹⁰ halides and oxides, metallocenes and two carbonyls), ωB97M-V is off by a mean of 0.22 eV (2.3%), which passes the limit of 5% that was set beforehand, as do its trends. It had no case like this one, so this counts as unchecked.", "On 23 measured adiabatic ionisation energies of transition metals' compounds (small oxides, carbonyls, Cp compounds and three monofluorides), ωB97M-V is off by a mean of 0.22 eV (2.9%), which passes the limit of 5% that was set beforehand, as do its trends. It had no case like this one, so this counts as unchecked.", "On 36 measured adiabatic electron affinities of transition metals' compounds (mostly oxides and carbonyls, with only two halides), ωB97M-V is off by a mean of 0.20 eV (9.8%), which passes the limit of 12% that was set beforehand, as do its trends. It had no case like this one, so this counts as unchecked.", "On 14 measured vertical detachment energies (two thirds of them of metal halides' closed-shell anions), ωB97M-V is off by a mean of 0.13 eV (2.7%), but that is too few to judge. It gave no value for 1 more. Its mean signed error is -2.0%, and its largest is 0.22 eV. Its differences between related molecules are 17% off, and 5 of the 5 that are clearly not zero have the right sign. The other methods' mean errors are PBE0-D3(BJ) 11.1% on 14, r²SCAN-D4 15.0% on 14, B2GP-PLYP-D3(BJ) 5.4% on 14, CCSD(T) 1.2% on 14.", "On 16 measured thresholds of dissociative ionisation (of halomethanes, three hydrides and three carbonyls), ωB97M-V is off by a mean of 0.25 eV (2.1%), which passes the limit of 3% that was set beforehand, as do its trends. It had no case like this one, so this counts as unchecked.", "Vertical affinities and the other thresholds have no check of their own."], "check_of_the_search": "120 of these molecules, of up to 25 atoms, were drawn at random and calculated again from other starts, with twice the search. Of 63 main-group ones, 59 kept their ionisation energies and adiabatic affinity within 0.05 eV (about 0.5% of an ionisation energy), and in 1 a value changed by over 0.2 eV or only one search found the ion. Of 57 with a transition metal, 54 kept their ionisation energies and adiabatic affinity within 0.05 eV (about 0.5% of an ionisation energy), and in none a value changed by over 0.2 eV or only one search found the ion.", "check_in_a_second_code": "Psi4 1.11 repeated ωB97M-V's single points for 56 small molecules drawn at random, from its own first guess and with no search for the electronic state. Of 99 adiabatic ionisation energies and affinities, 88 agree within 0.02 eV (about 0.2% of an ionisation energy, or 1% of an affinity), and 9 differ by over 0.1 eV. In 8 of those Psi4's total energies are the higher, as they would be if it stopped in a higher state. The median difference is 0.3 meV. ", "doubts": ["Some of these results are doubtful; see the notes after them."], "ionisation": {"vertical_ionisation_energy": {"eV": {"ωB97M-V": 5.53, "PBE0-D3(BJ)": 5.57, "r²SCAN-D4": 5.67, "B2GP-PLYP-D3(BJ)": 5.51}, "agreement": "They agree on its sign, and span 0.16 eV (3% of ωB97M-V's).", "of_which_eV": {"spin–orbit": 0.01}}, "adiabatic_ionisation_energy": {"eV": {"ωB97M-V": 5.46, "PBE0-D3(BJ)": 5.51, "r²SCAN-D4": 5.61, "B2GP-PLYP-D3(BJ)": 5.46}, "agreement": "They agree on its sign, and span 0.15 eV (3% of ωB97M-V's).", "of_which_eV": {"zero-point": 0.03, "spin–orbit": -0.01}}, "the_ion's_relaxation_from_the_neutral's_structure_in_ωB97M-V_eV": -0.08, "the_orbital_that_is_emptied_in_ωB97M-V": {"percent_on": {"Hf 5d": 68, "Hf 6s": 15, "C 2p": 12, "beyond the free atoms' filled and partly filled shells": 4}, "rms_radius_Å": 1.8, "without_that_electron_it_is_a": "singlet"}}, "attachment": {"adiabatic_electron_affinity": {"eV": {"ωB97M-V": -0.05, "PBE0-D3(BJ)": -0.02, "r²SCAN-D4": 0.02, "B2GP-PLYP-D3(BJ)": 0.08}, "agreement": "They leave its sign open, as one is within 0.05 eV of zero, and span 0.13 eV.", "of_which_eV": {"zero-point": 0.11, "spin–orbit": 0.01}}, "anion's_vertical_detachment_energy": {"eV": {"ωB97M-V": 0.07, "PBE0-D3(BJ)": 0.09, "r²SCAN-D4": 0.12, "B2GP-PLYP-D3(BJ)": 0.19}, "agreement": "They agree on its sign, and span 0.12 eV (171% of ωB97M-V's).", "of_which_eV": {"spin–orbit": 0.01}}, "the_extra_electron's_orbital_in_the_relaxed_anion_in_ωB97M-V": {"percent_on": {"Hf 5d": 55, "C 2p": 26, "Hf 6s": 13}, "rms_radius_Å": 2.2, "without_that_electron_it_is_a": "doublet"}, "notes": ["At the neutral's structure, HfCp2(OH)⁻ isn't bound in these calculations, so no vertical affinity is given.", "In ωB97M-V the anion lies above the neutral and a free electron, so it's at best metastable."]}, "breaking": {"a_threshold_is": "The least energy that an electron has to bring, for two parts at rest in their lowest forms. An ion can appear later than that, since no barrier or rate of breaking is calculated, and attachment happens only at the molecule's resonances, which aren't calculated either. A negative threshold means that the step gives out energy. To break a bond into neutrals or an ion pair, an electron usually has to excite the molecule first, which can take several eV more than the energy given. Only the breaks that are listed were calculated, and another, such as one within a ligand or the loss of H2 or HX, may need less.", "breaks": [{"parts": [{"species": "HfCp(OH)", "name": "(cyclopentadienyl)(hydroxo)hafnium", "spins": {"HfCp(OH)": "singlet", "HfCp(OH)⁺": "doublet", "HfCp(OH)⁻": "doublet"}, "in_ωB97M-V_eV": {"adiabatic ionisation energy": 6.1, "adiabatic electron affinity": 0.19}}, {"species": "Cp", "name": "cyclopentadienyl radical", "spins": {"Cp": "doublet", "Cp⁺": "triplet", "Cp⁻": "singlet"}, "in_ωB97M-V_eV": {"adiabatic ionisation energy": 8.32, "adiabatic electron affinity": 1.78}}], "thresholds": [{"bond dissociation energy at 0 K": "HfCp2(OH) → HfCp(OH) + Cp", "eV": {"ωB97M-V": 4.33, "PBE0-D3(BJ)": 4.37, "r²SCAN-D4": 4.37, "B2GP-PLYP-D3(BJ)": 4.55}, "agreement": "They agree on its sign, and span 0.22 eV (5% of ωB97M-V's).", "of_which_eV": {"zero-point": -0.19, "spin–orbit": -0.04}}, {"dissociative ionisation": "e⁻ + HfCp2(OH) → HfCp(OH)⁺ + Cp + 2 e⁻", "eV": {"ωB97M-V": 10.43, "PBE0-D3(BJ)": 10.31, "r²SCAN-D4": 10.31, "B2GP-PLYP-D3(BJ)": 10.54}, "agreement": "They agree on its sign, and span 0.23 eV (2% of ωB97M-V's).", "of_which_eV": {"zero-point": -0.15, "spin–orbit": 0.0}, "dissociation_energy_of_HfCp2(OH)⁺_into_these_in_ωB97M-V_eV": 4.97}, {"dissociative ionisation": "e⁻ + HfCp2(OH) → HfCp(OH) + Cp⁺ + 2 e⁻", "eV": {"ωB97M-V": 12.64, "PBE0-D3(BJ)": 12.61, "r²SCAN-D4": 12.57, "B2GP-PLYP-D3(BJ)": 12.73}, "agreement": "They agree on its sign, and span 0.16 eV (1% of ωB97M-V's).", "of_which_eV": {"zero-point": -0.11, "spin–orbit": -0.04}, "dissociation_energy_of_HfCp2(OH)⁺_into_these_in_ωB97M-V_eV": 7.18}, {"dissociative attachment": "e⁻ + HfCp2(OH) → HfCp(OH)⁻ + Cp", "eV": {"ωB97M-V": 4.14, "PBE0-D3(BJ)": 4.1, "r²SCAN-D4": 4.06, "B2GP-PLYP-D3(BJ)": 4.31}, "agreement": "They agree on its sign, and span 0.25 eV (6% of ωB97M-V's).", "of_which_eV": {"zero-point": -0.26, "spin–orbit": -0.01}, "dissociation_energy_of_HfCp2(OH)⁻_into_these_in_ωB97M-V_eV": 4.08}, {"dissociative attachment": "e⁻ + HfCp2(OH) → HfCp(OH) + Cp⁻", "eV": {"ωB97M-V": 2.54, "PBE0-D3(BJ)": 2.64, "r²SCAN-D4": 2.68, "B2GP-PLYP-D3(BJ)": 2.71}, "agreement": "They agree on its sign, and span 0.17 eV (7% of ωB97M-V's).", "of_which_eV": {"zero-point": -0.19, "spin–orbit": -0.04}, "dissociation_energy_of_HfCp2(OH)⁻_into_these_in_ωB97M-V_eV": 2.49}, {"ion pair": "e⁻ + HfCp2(OH) → HfCp(OH)⁺ + Cp⁻ + e⁻", "eV": {"ωB97M-V": 8.65, "PBE0-D3(BJ)": 8.58, "r²SCAN-D4": 8.63, "B2GP-PLYP-D3(BJ)": 8.7}, "agreement": "They agree on its sign, and span 0.12 eV (1% of ωB97M-V's).", "of_which_eV": {"zero-point": -0.14, "spin–orbit": 0.0}}]}, {"parts": [{"species": "HfCp2", "name": "bis(cyclopentadienyl)hafnium", "spins": {"HfCp2": "triplet", "HfCp2⁺": "doublet", "HfCp2⁻": "quartet"}, "in_ωB97M-V_eV": {"adiabatic ionisation energy": 5.23, "adiabatic electron affinity": 0.09}}, {"species": "OH", "name": "hydroxyl radical", "spins": {"OH": "doublet", "OH⁺": "triplet", "OH⁻": "singlet"}, "in_ωB97M-V_eV": {"adiabatic ionisation energy": 12.98, "adiabatic electron affinity": 1.7}}], "thresholds": [{"bond dissociation energy at 0 K": "HfCp2(OH) → HfCp2 + OH", "eV": {"ωB97M-V": 5.57, "PBE0-D3(BJ)": 5.34, "r²SCAN-D4": 5.43, "B2GP-PLYP-D3(BJ)": 5.56}, "agreement": "They agree on its sign, and span 0.23 eV (4% of ωB97M-V's).", "of_which_eV": {"zero-point": -0.15, "spin–orbit": -0.04}}, {"dissociative ionisation": "e⁻ + HfCp2(OH) → HfCp2⁺ + OH + 2 e⁻", "eV": {"ωB97M-V": 10.79, "PBE0-D3(BJ)": 10.64, "r²SCAN-D4": 10.82, "B2GP-PLYP-D3(BJ)": 10.85}, "agreement": "They agree on its sign, and span 0.21 eV (2% of ωB97M-V's).", "of_which_eV": {"zero-point": -0.11, "spin–orbit": -0.02}, "dissociation_energy_of_HfCp2(OH)⁺_into_these_in_ωB97M-V_eV": 5.33}, {"dissociative ionisation": "e⁻ + HfCp2(OH) → HfCp2 + OH⁺ + 2 e⁻", "eV": {"ωB97M-V": 18.54, "PBE0-D3(BJ)": 18.29, "r²SCAN-D4": 18.42, "B2GP-PLYP-D3(BJ)": 18.49}, "agreement": "They agree on its sign, and span 0.25 eV (1% of ωB97M-V's).", "of_which_eV": {"zero-point": -0.19, "spin–orbit": -0.04}, "dissociation_energy_of_HfCp2(OH)⁺_into_these_in_ωB97M-V_eV": 13.08}, {"dissociative attachment": "e⁻ + HfCp2(OH) → HfCp2⁻ + OH", "eV": {"ωB97M-V": 5.47, "PBE0-D3(BJ)": 5.04, "r²SCAN-D4": 5.06, "B2GP-PLYP-D3(BJ)": 5.37}, "agreement": "They agree on its sign, and span 0.43 eV (8% of ωB97M-V's).", "of_which_eV": {"zero-point": -0.22, "spin–orbit": 0.0}, "dissociation_energy_of_HfCp2(OH)⁻_into_these_in_ωB97M-V_eV": 5.42}, {"dissociative attachment": "e⁻ + HfCp2(OH) → HfCp2 + OH⁻", "eV": {"ωB97M-V": 3.86, "PBE0-D3(BJ)": 3.76, "r²SCAN-D4": 3.81, "B2GP-PLYP-D3(BJ)": 3.82}, "agreement": "They agree on its sign, and span 0.10 eV (3% of ωB97M-V's).", "of_which_eV": {"zero-point": -0.15, "spin–orbit": -0.04}, "dissociation_energy_of_HfCp2(OH)⁻_into_these_in_ωB97M-V_eV": 3.81}, {"ion pair": "e⁻ + HfCp2(OH) → HfCp2⁺ + OH⁻ + e⁻", "eV": {"ωB97M-V": 9.09, "PBE0-D3(BJ)": 9.07, "r²SCAN-D4": 9.21, "B2GP-PLYP-D3(BJ)": 9.11}, "agreement": "They agree on its sign, and span 0.14 eV (2% of ωB97M-V's).", "of_which_eV": {"zero-point": -0.11, "spin–orbit": -0.02}}]}], "notes": ["In ωB97M-V the lowest dissociative ionisation here is e⁻ + HfCp2(OH) → HfCp(OH)⁺ + Cp + 2 e⁻, at 10.43 eV. It's the lowest in the other methods too.", "In ωB97M-V the lowest dissociative attachment here is e⁻ + HfCp2(OH) → HfCp(OH) + Cp⁻, at 2.54 eV. It's the lowest in the other methods too."]}, "structures": [{"species": "HfCp2(OH)", "spin": "doublet", "⟨S²⟩_in_ωB97M-V": 0.75, "in_ωB97X-D3(BJ)": {"parts": [{"part": "Hf", "count": 1, "Hirshfeld_charge_e": 0.43, "Hirshfeld_spin": 0.73}, {"part": "Cp", "count": 1, "distances_Å": {"Hf–C": [2.466, 2.475, 2.488, 2.503, 2.515]}, "Hirshfeld_charge_e": -0.09, "Hirshfeld_spin": 0.13}, {"part": "Cp", "count": 1, "distances_Å": {"Hf–C": [2.465, 2.481, 2.503, 2.505, 2.509]}, "Hirshfeld_charge_e": -0.08, "Hirshfeld_spin": 0.12}, {"part": "OH", "count": 1, "distances_Å": {"Hf–O": 1.983}, "Hirshfeld_charge_e": -0.26, "Hirshfeld_spin": 0.01}], "angles_degrees": {"Cp–Hf–Cp": [135], "Cp–Hf–O": [111, 113]}, "zero_point_energy_eV": 4.958, "atoms_Å": "Hf 0.000 0.000 0.000; C 2.276 1.066 0.095; C 1.734 1.144 1.396; C 0.580 1.977 1.356; C 0.439 2.436 0.015; C 1.469 1.854 -0.771; H 3.143 0.477 -0.206; H 2.109 0.623 2.278; H -0.030 2.274 2.208; H -0.331 3.117 -0.344; H 1.641 2.017 -1.835; C -2.334 -0.904 -0.023; C -1.666 -1.435 -1.149; C -1.349 -0.361 -2.032; C -1.866 0.832 -1.449; C -2.450 0.502 -0.200; H -2.673 -1.470 0.845; H -1.383 -2.478 -1.285; H -0.879 -0.449 -3.011; H -1.806 1.828 -1.884; H -2.926 1.197 0.492; O 0.720 -1.723 0.668; H 1.527 -1.972 1.119"}}, {"species": "HfCp2(OH)⁺", "spin": "singlet", "spins_relaxed": ["singlet", "triplet"], "starts_relaxed": {"by the learned potential": 60, "by DFT": 5}, "in_ωB97X-D3(BJ)": {"parts": [{"part": "Hf", "count": 1, "Hirshfeld_charge_e": 0.78}, {"part": "Cp", "count": 1, "distances_Å": {"Hf–C": [2.462, 2.462, 2.463, 2.47, 2.496]}, "Hirshfeld_charge_e": 0.19}, {"part": "Cp", "count": 1, "distances_Å": {"Hf–C": [2.461, 2.463, 2.463, 2.479, 2.481]}, "Hirshfeld_charge_e": 0.19}, {"part": "OH", "count": 1, "distances_Å": {"Hf–O": 1.909}, "Hirshfeld_charge_e": -0.16}], "angles_degrees": {"Cp–Hf–Cp": [133], "Cp–Hf–O": [113, 114]}, "zero_point_energy_eV": 4.993, "atoms_Å": "Hf 0.000 0.000 0.000; C 0.696 2.361 0.042; C 1.875 1.577 0.242; C 1.754 0.912 1.481; C 0.495 1.270 2.051; C -0.134 2.196 1.179; H 0.500 3.020 -0.806; H 2.721 1.500 -0.444; H 2.479 0.220 1.910; H 0.111 0.938 3.018; H -1.096 2.678 1.347; C -2.085 -1.306 0.025; C -1.634 -1.321 -1.315; C -1.675 0.013 -1.805; C -2.199 0.846 -0.778; C -2.436 0.037 0.361; H -2.168 -2.175 0.681; H -1.279 -2.194 -1.862; H -1.401 0.334 -2.813; H -2.384 1.917 -0.858; H -2.854 0.371 1.312; O 1.187 -1.462 -0.313; H 1.699 -2.247 -0.509"}}, {"species": "HfCp2(OH)⁻", "spin": "singlet", "spins_relaxed": ["singlet", "triplet"], "starts_relaxed": {"by the learned potential": 60, "by DFT": 5}, "in_ωB97X-D3(BJ)": {"parts": [{"part": "Hf", "count": 1, "Hirshfeld_charge_e": 0.3}, {"part": "Cp", "count": 1, "distances_Å": {"Hf–C": [2.419, 2.441, 2.441, 2.529, 2.53]}, "Hirshfeld_charge_e": -0.47}, {"part": "Cp", "count": 1, "distances_Å": {"Hf–C": [2.384, 2.426, 2.427, 2.547, 2.547]}, "Hirshfeld_charge_e": -0.51}, {"part": "OH", "count": 1, "distances_Å": {"Hf–O": 2.061}, "Hirshfeld_charge_e": -0.32}], "angles_degrees": {"Cp–Hf–Cp": [139], "Cp–Hf–O": [109, 112]}, "zero_point_energy_eV": 4.853, "atoms_Å": "Hf 0.000 0.000 0.000; C 0.557 2.345 -0.204; C 1.541 1.625 -0.971; C 2.354 0.925 -0.025; C 1.860 1.155 1.267; C 0.716 2.009 1.188; H -0.167 3.051 -0.606; H 1.743 1.728 -2.036; H 3.152 0.224 -0.276; H 2.216 0.661 2.173; H 0.186 2.450 2.031; C -2.271 -1.149 0.094; C -1.777 -1.377 -1.197; C -1.561 -0.124 -1.853; C -2.008 0.891 -0.925; C -2.391 0.260 0.318; H -2.438 -1.918 0.852; H -1.498 -2.352 -1.605; H -1.325 0.012 -2.908; H -2.079 1.955 -1.140; H -2.883 0.731 1.167; O 0.855 -1.763 0.637; H 0.361 -2.584 0.592"}}], "notes_on_the_results": {"doubts": ["In ωB97M-V, HfCp(OH) is a mixture of spins (⟨S²⟩ is 0.31, against 0.00 for a pure singlet), and no energy is corrected for that.", "In the reference determinant of B2GP-PLYP-D3(BJ), HfCp(OH)⁻ is a mixture of spins (⟨S²⟩ is 1.05, against 0.75 for a pure doublet), which makes B2GP-PLYP-D3(BJ) less sure.", "The singlet of HfCp2 lies too close to its triplet to be sure of its spin.", "HfCp2(OH)⁻ holds its electron so weakly that more diffuse functions might bind it markedly more."]}, "run_times": ["ωB97X-D3(BJ) relaxations of a neutral species, with its vibrations, and its single points in four functionals and with spin–orbit coupling, and its ions at that structure, its Hartree–Fock orbitals and its dipole in small fields, in PySCF, 2 runs (21 to 23 atoms): 1,813 to 3,549 s each on 16 vCPUs (AMD EPYC, Intel Xeon).", "search over the ions' shapes, conformers and spins, with the learned potential OrbMol-v2, 4 runs (10 to 23 atoms): 28 to 621 s each on 4 vCPUs (AMD EPYC).", "ωB97X-D3(BJ) relaxations of a cation, with its vibrations, and its single points in four functionals and with spin–orbit coupling, in PySCF, 2 runs (21 to 23 atoms): 1,810 to 2,169 s each on 16 vCPUs (AMD EPYC).", "ωB97X-D3(BJ) relaxations of an anion, with its vibrations, and its single points in four functionals and with spin–orbit coupling, in PySCF, 2 runs (21 to 23 atoms): 2,467 to 3,196 s each on 16 vCPUs (AMD EPYC).", "search over shapes, conformers and spins, with the learned potential OrbMol-v2, 2 runs (13 to 21 atoms): 43 to 231 s each on 4 vCPUs (AMD EPYC, Intel Xeon).", "ωB97X-D3(BJ) relaxations of a neutral species, with its vibrations, and its single points in four functionals and with spin–orbit coupling, and its ions at that structure, its Hartree–Fock orbitals and its dipole in small fields, in PySCF (13 atoms): 1,466 s on 8 vCPUs (AMD EPYC).", "ωB97X-D3(BJ) relaxations of a cation, with its vibrations, and its single points in four functionals and with spin–orbit coupling, in PySCF (13 atoms): 729 s on 8 vCPUs (AMD EPYC).", "ωB97X-D3(BJ) relaxations of an anion, with its vibrations, and its single points in four functionals and with spin–orbit coupling, in PySCF (13 atoms): 2,019 s on 8 vCPUs (AMD EPYC).", "ωB97X-D3(BJ) relaxations of a neutral species, with its vibrations, and its single points in four functionals and with spin–orbit coupling, and its ions at that structure, its Hartree–Fock orbitals and its dipole in small fields, in PySCF, 2 runs (2 to 10 atoms): 21 to 519 s each on 4 vCPUs (AMD EPYC).", "ωB97X-D3(BJ) relaxations of a cation, with its vibrations, and its single points in four functionals and with spin–orbit coupling, in PySCF, 2 runs (2 to 10 atoms): 16 to 537 s each on 4 vCPUs (AMD EPYC).", "ωB97X-D3(BJ) relaxations of an anion, with its vibrations, and its single points in four functionals and with spin–orbit coupling, in PySCF, 2 runs (2 to 10 atoms): 16 to 441 s each on 4 vCPUs (AMD EPYC)."]}